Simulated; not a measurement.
{"formula": "BiAuS2", "space_group": "P2/c", "property": "Mössbauer parameters", "of": {"nucleus": "197Au"}, "method": {"name": "r²SCAN+rVV10", "program": "dft", "known_error": "Those of linear gold(I) were 11 to 38% too small, and those of square-planar gold(III) up to 1.9 mm/s off, most of all where the measured one is near zero."}, "notes": ["Spin–orbit coupling is left out, which can move the gradients at and beside Bi and Au. In our tests it moved some heavy elements' by next to nothing, and Bi's in Bi₂Se₃ by over half.", "The remaining notes are on the crystal's structure and ground state.", "Without spin–orbit coupling, the gap in r²SCAN+rVV10 of a compound of Pb, Bi or Po can be far wider than the real one, as it is in PbTe and Bi₂Te₃.", "With spin–orbit coupling a gap in r²SCAN+rVV10 is usually too narrow, so it needn't be nearer the real one than the gap without."], "values": {"sites": {"Au": {"isomer_shift_mm_per_s": null, "quadrupole_splitting_mm_per_s": -5.24, "Vzz_1e21_V_per_m2": -49.1, "asymmetry": 0.19, "Vzz_axis": "towards a neighbouring S"}}}, "structure": {"cell": {"a": 7.018, "b": 4.33, "c": 7.037, "beta": 95.85}, "sites": [["Bi", "2e", 0, 0.3072, 0.25], ["Au", "2b", 0.5, 0.5, 0], ["S", "4g", 0.2138, 0.2547, 0.929]], "relaxed_in": "r²SCAN+rVV10", "starting_structure": "a calculated one from the Alexandria database"}, "ground_state": {"method": "r²SCAN+rVV10", "program": "dft", "energy_above_hull_meV_per_atom": 59, "magnetic_order": "none"}, "notes_on_the_results": {"notes": ["The parameters are for atoms at rest. Velocities are for the γ ray of 77.3 keV. The splitting has the sign of eQVzz, for the ground level's tabulated quadrupole moment Q of +547 mb (Stone, IAEA, INDC(NDS)-0833, 2021).", "At Au the isomer shift comes out as +1.99 mm/s.", "By Löwdin's projections in the DFT code, Au's d orbitals hold 9.68 electrons, and dxy + dx²−y² − (dxz + dyz)/2 − dz² is +0.25, with z along the axis of Vzz. These counts move charge from anions to cations, so they compare only between sites with like neighbours, and to about 0.03 electron. A positive imbalance makes Vzz more positive, but uneven p orbitals, which aren't counted, often outweigh it.", "The isomer shift is against a source in Pt, from the density at the nucleus by a straight line that is fitted to the measured shifts of 12 sites. It misses those by nearly a fifth of their range, so the shift isn't given as a value.", "The remaining notes are on the crystal's structure and ground state.", "The crystal's relaxation began in space group P1 with 8 atoms in the primitive cell, and ended within 0.03 Å of the higher symmetry of space group P2/c."]}, "run_times": {"this_property": ["r²SCAN+rVV10 single point with electric field gradients (8 atoms, 192 k-points): 27 s on 4 vCPUs (Intel Xeon).", "r²SCAN+rVV10 single point (8 atoms, 192 k-points): 7 s on 16 vCPUs (AMD EPYC).", "Together these used 3.7 vCPU-minutes."]}}